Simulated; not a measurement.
{"formula": "La2Se2S", "space_group": "Cmc2_1", "property": "refractive index and optical absorption", "method": {"name": "r²SCAN+rVV10 by independent particles, moved to HSE06's gap, without excitons, local fields, phonons or spin–orbit coupling", "program": "dft", "known_error": "In our tests on 54 crystals with direct gaps over 1.2 eV, it missed the refractive index measured below the gap by 3% on average, while Abbe numbers were about a quarter too high, and absorption near the edge was often only half the measured."}, "notes": ["r²SCAN+rVV10 misplaces the f levels of La, so the transitions from or to them are unreliable.", "The onsets share the error of HSE06's gap. In our tests on 150 semiconductors to which it gave 1 to 4 eV, HSE06 missed the measured gap by 0.3 eV on average, and was up to about 1 eV too narrow in ionic ones.", "Coordinates of k are in the reciprocal axes of the conventional cell.", "The remaining notes are on the crystal's structure and ground state.", "The gap in r²SCAN+rVV10 is typically 20 to 30% too narrow, by our tests."], "caution": "Some of these results are doubtful; see the notes after them.", "values": {"refractive_index_at_long_wavelengths": 2.68, "electronic_permittivity": 7.16, "refractive_index_at_589_nm": 2.94, "refractive_index_at_589_nm_by_polarisation": {"along a": 2.93, "along b": 3.0, "along c": 2.9}, "birefringence_at_long_wavelengths": 0.072, "birefringence_at_589_nm": 0.092, "abbe_number": null, "onset_of_direct_absorption_at_1_per_μm_eV": 2.36, "onset_above_band_gap_eV": 0.81, "onset_of_direct_absorption_at_10_per_μm_eV": 2.93, "direct_absorption_at_589_nm_per_μm": 0.37, "efficiency_of_an_ideal_solar_cell_0.5_μm_thick_by_direct_absorption_percent": 11.1}, "structure": {"cell": {"a": 4.279, "b": 17.675, "c": 7.38}, "sites": [["La", "4a", 0, 0.0532, 0], ["La", "4a", 0, 0.3154, 0.029], ["Se", "4a", 0, 0.3082, 0.4695], ["Se", "4a", 0, 0.4671, 0.2047], ["S", "4a", 0, 0.1095, 0.3643]], "relaxed_in": "r²SCAN+rVV10", "starting_structure": "a calculated one from the Alexandria database"}, "ground_state": {"method": "r²SCAN+rVV10", "program": "dft", "energy_above_hull_meV_per_atom": 80, "magnetic_order": "none"}, "notes_on_the_results": {"notes": ["Every transition is moved up by 0.36 eV, which makes the least direct gap 1.82 eV, as in HSE06. The band gap in HSE06 is 1.54 eV, and without phonons nothing is absorbed between the two.", "The transition across r²SCAN+rVV10's least direct gap, at the zone-boundary point k = (0, 1, 0), is weak: its Kane energy 2|p|²/m is 0.12 eV, as a mean over polarisations (0.00 along a, 0.00 along b and 0.36 along c). The first transition at that point whose mean Kane energy is 1 eV or more lies 0.85 eV higher.", "Direct absorption that is under 1 per μm, but can still matter in a thick piece, begins at the least direct gap of 1.82 eV.", "Some polarisation reaches 1 per μm at 2.09 eV, and at 2.60 eV all of them do, a spread of 0.51 eV. By axis, it is first reached at 2.60 eV along a, 2.37 eV along b and 2.09 eV along c.", "Up to 9 eV, the mean ε₂, smoothed by 0.1 eV, has peaks of 9.4 at 4.6 eV and 10 at 5.9 eV.", "Light of 589 nm lies above the direct gap, so the index there is the real part of a complex one, which we haven't tested and which can change fast with the wavelength. The mean index rises by 0.2643 from 656 to 486 nm, for an Abbe number of 7.4, which doesn't count, since the crystal absorbs at or near those wavelengths.", "Sunlight (AM1.5G) offers 27.5 mA/cm² above the band gap of 1.54 eV, of which a film 500 nm thick on a mirror, with no reflection at its front, absorbs 9.9 by direct transitions. With only the radiative loss of a perfect absorber with that gap, a film's efficiency would be 11.1%."]}, "run_times": {"this_property": ["HSE06 single point (10 atoms, 80 k-points): 30 s on 16 vCPUs (AMD EPYC).", "r²SCAN+rVV10 single point with independent-particle optics, 2 runs (10 atoms, 60 k-points): 40 s (1 k-point for the optics, 64 empty bands) and 8.7 min (98 empty bands, k·p interpolation between the k-points) on 4 vCPUs (AMD EPYC).", "Together these used 46 vCPU-minutes."]}}